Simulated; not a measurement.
{"material": "MoNi₄ on ZnO(10-10)", "family": "contacts to zinc oxide and gallium oxide", "design": {"semiconductor": "ZnO", "face": "(10-10)", "contact": "MoNi4"}, "name": "MoNi₄ on ZnO(10-10)", "semiconductor": "ZnO", "semiconductor_face": "(10-10)", "contact": "MoNi4", "contact_structure": "relaxed from COD 1523776", "contact_space_group": "I4/m", "spin": "none, so any magnetic order is left out", "terminating_element": null, "segregated_element": null, "method": "Periodic cells of alternating semiconductor and contact, each with two interfaces and its own orientation of the contact, which takes the strain. The learned potential PET-MAD chose each cell's endings and arrangement. Our DFT code then relaxed all but the semiconductor's middle in r²SCAN (PAW, 480 eV). A barrier joins r²SCAN's Fermi level to the bulk's HSE06 band edges through the electrostatic potential in that middle, with spin–orbit coupling in the valence edge. It and the interface energy are means of the cell's two interfaces. The interface energy is against the bulk semiconductor and the strained contact, whose strain energy is the learned potential's, at the chemical potentials given, which are in the middle of any range that is left free, and against the pure element for any added atoms. That with no reservoir has each cell at the potentials that favour it least, of those that the two crystals allow. A relaxation has settled once its forces are under 0.12 eV/Å and the next step promises under 0.03 eV, or once they are under 0.35 eV/Å and two steps have gained under 0.03 eV.", "check_against_measurements": {"summary": "This method failed its comparison with measurements on such contacts. Against published electron barriers of 28 contacts on ZnO and β-Ga₂O₃, it was 0.57 eV off (root mean square), and 0.28 eV too low on average. The difference between two contacts was 0.75 eV off, which is worse than the 0.25 eV of predicting none, as it makes barriers vary with the metal far more than measured ones do. Compounds and interface energies are unchecked. That comparison came before the search was made to favour stoichiometric faces, and a rerun of most of its cases was still worse than predicting none. The calculated gaps of ZnO and β-Ga₂O₃ are only 2.50 and 4.19 eV, against a measured 3.35 (as quoted in Allen's thesis, University of Canterbury, 2008) and 4.88 (as quoted by Mock et al., Physical Review B 96, 245205, 2017), so hole barriers are probably too low. So these values are this method's, and aren't known to be a real contact's.", "properties": {}}, "notes": ["with one cell, the barrier is that of the arrangement found, and another search could give a different one", "every interface is clean and at 0 K; the search lets the outer 3 to 4 Å of each crystal mix, which for a reactive metal can take up most or all of the contact, as that may be only 11 Å thick", "the search is short and can miss the lowest arrangement, and the barriers have no image lowering or band bending", "the k-mesh is shifted to leave out the zone's centre, so states at a band's very edge aren't sampled; a negative barrier means that the Fermi level lies in the band, and its size is rough", "VASP supplied the band edges' small steps from the k-mesh to the true extrema, and the spin–orbit shift", "in choosing the cells, any more or less O than a stoichiometric face has was priced at whichever end of the semiconductor's range of chemical potentials favours it least"], "caution": "Some of these results are doubtful; see the notes after them.", "electron_barrier_eV": -0.05, "hole_barrier_eV": 2.55, "hse06_band_gap_eV": 2.5, "interface_energy_J_per_m2": 2.12, "interface_energy_with_no_reservoir_J_per_m2": 2.15, "values_are": "means over the cells", "cells_without_a_result": 0, "barrier_standard_error_eV": 0.27, "barrier_standard_error_is": "from the 0.27 eV by which such a contact's cells usually scatter", "chemical_potentials_against_the_elements_eV": {"Zn": -1.64, "O": -1.64, "Mo": -0.09, "Ni": -0.02}, "cells": [{"contact_face": "(110)", "contact_strains_percent": [1.5, -5.5], "area_angstrom2": 67.7, "formula": "Mo20Ni70O56Zn56", "electron_barrier_eV": -0.05, "hole_barrier_eV": 2.55, "interface_energy_J_per_m2": 2.12, "rough_electron_barriers_at_the_semiconductors_upper_and_lower_faces_from_the_field_in_its_middle_eV": [-0.13, 0.04], "k_mesh": [4, 4, 1], "largest_force_eV_per_angstrom": 0.19, "relaxation_settled": true, "thickest_mixed_layer_angstrom": 0.0, "contact_atoms": 90, "contact_atoms_over_3.6_angstrom_from_the_semiconductors": 60, "structure_from_the_learned_potential": {"lattice_angstrom": [[6.478, 0.0, 0.0], [0.0, 10.451, 0.0], [1.261, -2.92, 35.046]], "species": ["Ni", "Ni", "Ni", "Ni", "Ni", "Ni", "Ni", "Ni", "Ni", "Ni", "Ni", "Ni", "Ni", "Ni", "Ni", "Mo", "Mo", "Mo", "Mo", "Mo", "Ni", "Ni", "Ni", "Ni", "Ni", "O", "O", "O", "O", "Zn", "Zn", "Zn", "Zn", "Zn", "Zn", "Zn", "Zn", "O", "O", "O", "O", "O", "O", "O", "O", "Zn", "Zn", "Zn", "Zn", "Zn", "O", "Zn", "O", "Zn", "O", "Zn", "O", "Zn", "O", "Zn", "O", "Zn", "O", "Zn", "O", "Zn", "O", "Zn", "O", "Zn", "O", "Zn", "O", "Zn", "O", "Zn", "O", "Zn", "O", "Zn", "O", "Zn", "O", "Zn", "O", "Zn", "O", "Zn", "O", "Zn", "O", "Zn", "O", "Zn", "O", "Zn", "O", "Zn", "O", "Zn", "O", "Zn", "O", "Zn", "O", "Zn", "O", "Zn", "O", "Zn", "O", "Zn", "O", "Zn", "Zn", "Zn", "Zn", "O", "O", "O", "O", "O", "O", "O", "O", "Zn", "Zn", "Zn", "Zn", "Zn", "Zn", "Zn", "Zn", "O", "O", "O", "O", "Ni", "Ni", "Ni", "Ni", "Ni", "Mo", "Mo", "Mo", "Mo", "Mo", "Ni", "Ni", "Ni", "Ni", "Ni", "Ni", "Ni", "Ni", "Ni", "Ni", "Ni", "Ni", "Ni", "Ni", "Ni", "Ni", "Ni", "Ni", "Ni", "Ni", "Mo", "Mo", "Mo", "Mo", "Mo", "Ni", "Ni", "Ni", "Ni", "Ni", "Ni", "Ni", "Ni", "Ni", "Ni", "Ni", "Ni", "Ni", "Ni", "Ni", "Ni", "Ni", "Ni", "Ni", "Ni", "Mo", "Mo", "Mo", "Mo", "Mo", "Ni", "Ni", "Ni", "Ni", "Ni"], "cartesian_positions_angstrom": [[6.431, 2.758, -13.894], [1.321, 6.964, -13.886], [2.622, 0.691, -13.836], [5.164, 9.031, -13.812], [3.894, 4.836, -13.812], [6.186, 5.088, -13.074], [3.673, 7.12, -13.037], [2.315, 2.975, -13.032], [1.009, 9.24, -12.99], [4.921, 0.898, -12.932], [2.058, 5.34, -12.32], [0.851, 1.087, -12.279], [6.083, 7.298, -12.248], [3.311, 9.522, -12.203], [4.55, 3.18, -12.144], [0.431, 3.402, -11.575], [1.864, 7.561, -11.356], [5.721, 9.68, -11.319], [3.121, 1.33, -11.169], [4.458, 5.478, -11.153], [4.302, 7.837, -10.883], [2.591, 3.768, -10.619], [5.643, 1.602, -10.532], [1.562, 9.948, -10.493], [0.403, 5.538, -10.36], [6.299, 10.454, -9.587], [1.458, 6.973, -9.531], [3.69, 4.928, -9.479], [2.792, 0.584, -9.425], [5.994, 7.621, -9.246], [4.21, 2.849, -9.118], [0.519, 3.205, -9.112], [3.077, 8.21, -9.053], [6.465, 5.323, -7.638], [6.441, 10.376, -7.562], [3.188, 0.162, -7.486], [3.234, 5.164, -7.5], [6.384, 8.397, -7.485], [3.377, 3.164, -7.38], [0.1, 3.323, -7.268], [3.152, 8.618, -7.252], [4.866, 0.616, -6.599], [1.634, 5.846, -6.619], [4.854, 5.863, -6.61], [1.521, 0.63, -6.579], [1.515, 7.818, -6.502], [1.729, 2.59, -6.471], [4.787, 7.839, -6.475], [4.991, 2.574, -6.41], [4.859, 0.01, -4.668], [4.857, 8.487, -4.652], [4.86, 5.257, -4.684], [4.864, 3.279, -4.623], [1.614, 0.002, -4.671], [1.607, 8.475, -4.666], [1.615, 5.243, -4.688], [1.633, 3.262, -4.649], [3.239, 7.846, -3.74], [3.239, 5.866, -3.74], [3.239, 2.62, -3.74], [3.239, 0.64, -3.74], [6.478, 7.846, -3.74], [6.478, 5.866, -3.74], [6.478, 2.62, -3.74], [6.478, 0.64, -3.74], [6.478, 0.008, -1.87], [6.478, 8.479, -1.87], [6.478, 5.233, -1.87], [6.478, 3.253, -1.87], [3.239, 0.008, -1.87], [3.239, 8.479, -1.87], [3.239, 5.233, -1.87], [3.239, 3.253, -1.87], [4.858, 7.846, -0.935], [4.858, 5.866, -0.935], [4.858, 2.62, -0.935], [4.858, 0.64, -0.935], [1.619, 7.846, -0.935], [1.619, 5.866, -0.935], [1.619, 2.62, -0.935], [1.619, 0.64, -0.935], [1.619, 0.008, 0.935], [1.619, 8.479, 0.935], [1.619, 5.233, 0.935], [1.619, 3.253, 0.935], [4.858, 0.008, 0.935], [4.858, 8.479, 0.935], [4.858, 5.233, 0.935], [4.858, 3.253, 0.935], [6.478, 7.846, 1.87], [6.478, 5.866, 1.87], [6.478, 2.62, 1.87], [6.478, 0.64, 1.87], [3.239, 7.846, 1.87], [3.239, 5.866, 1.87], [3.239, 2.62, 1.87], [3.239, 0.64, 1.87], [3.239, 0.008, 3.74], [3.239, 8.479, 3.74], [3.239, 5.233, 3.74], [3.239, 3.253, 3.74], [6.478, 0.008, 3.74], [6.478, 8.479, 3.74], [6.478, 5.233, 3.74], [6.478, 3.253, 3.74], [1.624, 7.863, 4.672], [1.63, 5.884, 4.64], [1.621, 2.621, 4.672], [1.603, 0.64, 4.676], [4.854, 7.838, 4.663], [4.866, 5.856, 4.68], [4.866, 2.638, 4.665], [4.84, 0.659, 4.66], [1.763, 5.21, 6.441], [4.641, 10.433, 6.464], [1.452, 10.413, 6.498], [4.982, 5.223, 6.524], [4.813, 8.459, 6.561], [1.635, 8.454, 6.586], [4.99, 3.237, 6.589], [1.668, 3.244, 6.586], [0.142, 5.91, 7.351], [3.045, 0.712, 7.419], [6.266, 0.474, 7.457], [3.354, 5.872, 7.437], [3.339, 2.671, 7.451], [6.458, 7.875, 7.451], [0.064, 2.455, 7.511], [3.228, 7.89, 7.597], [0.816, 5.447, 9.048], [5.406, 10.189, 9.14], [2.243, 0.7, 9.188], [3.565, 5.369, 9.317], [0.847, 2.278, 9.341], [3.526, 8.817, 9.361], [6.374, 8.403, 9.395], [3.81, 2.887, 9.466], [1.973, 3.463, 10.379], [4.433, 1.323, 10.546], [0.85, 9.628, 10.579], [3.424, 7.392, 10.587], [5.744, 5.445, 10.746], [0.396, 1.527, 11.14], [5.788, 7.752, 11.193], [3.151, 9.754, 11.175], [4.295, 3.636, 11.291], [1.766, 5.669, 11.436], [5.405, 10.116, 12.066], [0.227, 3.767, 12.152], [2.689, 1.721, 12.141], [1.585, 7.972, 12.2], [4.078, 5.92, 12.318], [1.276, 10.304, 12.88], [5.099, 1.947, 12.898], [3.912, 8.221, 12.947], [2.557, 3.995, 13.004], [6.436, 6.12, 13.019], [6.205, 8.435, 13.725], [3.589, 10.511, 13.718], [0.953, 2.127, 13.757], [4.909, 4.222, 13.808], [2.282, 6.324, 13.855], [3.319, 2.33, 14.597], [4.621, 6.537, 14.638], [5.914, 0.263, 14.548], [0.743, 4.429, 14.626], [2.049, 8.628, 14.587], [5.659, 2.549, 15.428], [0.473, 6.754, 15.46], [1.776, 0.464, 15.391], [3.081, 4.642, 15.458], [4.378, 8.847, 15.41], [5.417, 4.874, 16.278], [0.232, 9.063, 16.245], [1.527, 2.77, 16.256], [2.821, 6.969, 16.285], [4.118, 0.684, 16.248], [3.848, 2.964, 17.095], [5.136, 7.166, 17.106], [6.434, 0.881, 17.077], [1.256, 5.067, 17.101], [2.553, 9.248, 17.082], [6.192, 3.199, 17.875], [1.003, 7.385, 17.893], [2.298, 1.098, 17.871], [3.596, 5.285, 17.898], [4.891, 9.463, 17.886], [4.62, 1.289, 18.716], [5.909, 5.488, 18.72], [0.728, 9.657, 18.703], [2.036, 3.39, 18.705], [3.33, 7.57, 18.731], [0.472, 1.52, 19.524], [1.773, 5.708, 19.553], [3.07, 9.875, 19.542], [4.382, 3.602, 19.539], [5.674, 7.786, 19.575], [0.24, 3.835, 20.354], [1.525, 7.999, 20.394], [2.814, 1.731, 20.354], [4.108, 5.912, 20.403], [5.399, 10.084, 20.387]]}, "structure_relaxed_in_r2scan": {"lattice_angstrom": [[6.478, 0.0, 0.0], [0.0, 10.451, 0.0], [1.273, -2.939, 35.055]], "species": ["Ni", "Ni", "Ni", "Ni", "Ni", "Ni", "Ni", "Ni", "Ni", "Ni", "Ni", "Ni", "Ni", "Ni", "Ni", "Mo", "Mo", "Mo", "Mo", "Mo", "Ni", "Ni", "Ni", "Ni", "Ni", "O", "O", "O", "O", "Zn", "Zn", "Zn", "Zn", "Zn", "Zn", "Zn", "Zn", "O", "O", "O", "O", "O", "O", "O", "O", "Zn", "Zn", "Zn", "Zn", "Zn", "O", "Zn", "O", "Zn", "O", "Zn", "O", "Zn", "O", "Zn", "O", "Zn", "O", "Zn", "O", "Zn", "O", "Zn", "O", "Zn", "O", "Zn", "O", "Zn", "O", "Zn", "O", "Zn", "O", "Zn", "O", "Zn", "O", "Zn", "O", "Zn", "O", "Zn", "O", "Zn", "O", "Zn", "O", "Zn", "O", "Zn", "O", "Zn", "O", "Zn", "O", "Zn", "O", "Zn", "O", "Zn", "O", "Zn", "O", "Zn", "O", "Zn", "O", "Zn", "Zn", "Zn", "Zn", "O", "O", "O", "O", "O", "O", "O", "O", "Zn", "Zn", "Zn", "Zn", "Zn", "Zn", "Zn", "Zn", "O", "O", "O", "O", "Ni", "Ni", "Ni", "Ni", "Ni", "Mo", "Mo", "Mo", "Mo", "Mo", "Ni", "Ni", "Ni", "Ni", "Ni", "Ni", "Ni", "Ni", "Ni", "Ni", "Ni", "Ni", "Ni", "Ni", "Ni", "Ni", "Ni", "Ni", "Ni", "Ni", "Mo", "Mo", "Mo", "Mo", "Mo", "Ni", "Ni", "Ni", "Ni", "Ni", "Ni", "Ni", "Ni", "Ni", "Ni", "Ni", "Ni", "Ni", "Ni", "Ni", "Ni", "Ni", "Ni", "Ni", "Ni", "Mo", "Mo", "Mo", "Mo", "Mo", "Ni", "Ni", "Ni", "Ni", "Ni"], "cartesian_positions_angstrom": [[6.423, 2.769, -13.89], [1.299, 6.972, -13.886], [2.612, 0.692, -13.833], [5.151, 9.059, -13.8], [3.876, 4.852, -13.8], [6.178, 5.095, -13.063], [3.645, 7.127, -13.003], [2.299, 2.979, -13.008], [0.987, 9.248, -12.972], [4.904, 0.914, -12.922], [2.021, 5.336, -12.309], [0.834, 1.107, -12.281], [6.062, 7.309, -12.228], [3.29, 9.515, -12.192], [4.558, 3.192, -12.134], [0.416, 3.411, -11.569], [1.847, 7.565, -11.358], [5.701, 9.69, -11.308], [3.12, 1.347, -11.177], [4.45, 5.504, -11.164], [4.289, 7.856, -10.857], [2.581, 3.766, -10.614], [5.629, 1.61, -10.518], [1.546, 9.999, -10.498], [0.388, 5.53, -10.339], [6.295, 10.438, -9.573], [1.431, 7.011, -9.517], [3.664, 4.916, -9.47], [2.805, 0.606, -9.412], [5.975, 7.636, -9.239], [4.219, 2.876, -9.115], [0.488, 3.205, -9.103], [3.024, 8.258, -9.064], [6.478, 5.351, -7.674], [6.444, 10.396, -7.575], [3.2, 0.194, -7.514], [3.243, 5.184, -7.531], [6.382, 8.422, -7.454], [3.389, 3.184, -7.352], [0.114, 3.366, -7.234], [3.148, 8.647, -7.245], [4.871, 0.635, -6.587], [1.648, 5.863, -6.614], [4.858, 5.882, -6.607], [1.526, 0.648, -6.574], [1.516, 7.83, -6.507], [1.737, 2.61, -6.474], [4.777, 7.855, -6.483], [5.007, 2.596, -6.412], [4.859, 0.01, -4.687], [4.856, 8.491, -4.636], [4.862, 5.259, -4.709], [4.865, 3.284, -4.604], [1.614, 0.005, -4.693], [1.607, 8.48, -4.651], [1.616, 5.246, -4.712], [1.634, 3.269, -4.629], [3.239, 7.846, -3.74], [3.239, 5.866, -3.74], [3.239, 2.62, -3.74], [3.239, 0.64, -3.74], [6.478, 7.846, -3.74], [6.478, 5.866, -3.74], [6.478, 2.62, -3.74], [6.478, 0.64, -3.74], [6.478, 0.008, -1.87], [6.478, 8.479, -1.87], [6.478, 5.233, -1.87], [6.478, 3.253, -1.87], [3.239, 0.008, -1.87], [3.239, 8.479, -1.87], [3.239, 5.233, -1.87], [3.239, 3.253, -1.87], [4.858, 7.846, -0.935], [4.858, 5.866, -0.935], [4.858, 2.62, -0.935], [4.858, 0.64, -0.935], [1.619, 7.846, -0.935], [1.619, 5.866, -0.935], [1.619, 2.62, -0.935], [1.619, 0.64, -0.935], [1.619, 0.008, 0.935], [1.619, 8.479, 0.935], [1.619, 5.233, 0.935], [1.619, 3.253, 0.935], [4.858, 0.008, 0.935], [4.858, 8.479, 0.935], [4.858, 5.233, 0.935], [4.858, 3.253, 0.935], [6.478, 7.846, 1.87], [6.478, 5.866, 1.87], [6.478, 2.62, 1.87], [6.478, 0.64, 1.87], [3.239, 7.846, 1.87], [3.239, 5.866, 1.87], [3.239, 2.62, 1.87], [3.239, 0.64, 1.87], [3.239, 0.008, 3.74], [3.239, 8.479, 3.74], [3.239, 5.233, 3.74], [3.239, 3.253, 3.74], [6.478, 0.008, 3.74], [6.478, 8.479, 3.74], [6.478, 5.233, 3.74], [6.478, 3.253, 3.74], [1.623, 7.863, 4.692], [1.634, 5.888, 4.617], [1.621, 2.619, 4.689], [1.603, 0.641, 4.662], [4.854, 7.837, 4.682], [4.866, 5.857, 4.664], [4.867, 2.638, 4.687], [4.838, 0.661, 4.649], [1.794, 5.224, 6.432], [4.625, 10.445, 6.475], [1.451, 10.421, 6.504], [4.996, 5.237, 6.531], [4.808, 8.473, 6.555], [1.634, 8.464, 6.583], [4.989, 3.252, 6.593], [1.674, 3.262, 6.575], [0.173, 5.93, 7.288], [3.034, 0.741, 7.403], [6.263, 0.513, 7.412], [3.372, 5.88, 7.435], [3.335, 2.695, 7.476], [6.454, 7.896, 7.49], [0.066, 2.493, 7.54], [3.232, 7.898, 7.615], [0.823, 5.539, 9.038], [5.484, 10.279, 9.151], [2.252, 0.718, 9.207], [3.593, 5.39, 9.333], [0.862, 2.281, 9.329], [3.383, 8.835, 9.367], [6.282, 8.448, 9.373], [3.771, 2.976, 9.465], [1.983, 3.456, 10.406], [4.434, 1.353, 10.53], [0.84, 9.594, 10.577], [3.369, 7.406, 10.574], [5.764, 5.432, 10.733], [0.412, 1.534, 11.161], [5.747, 7.748, 11.241], [3.145, 9.766, 11.173], [4.308, 3.64, 11.313], [1.749, 5.686, 11.432], [5.386, 10.141, 12.041], [0.24, 3.792, 12.152], [2.714, 1.719, 12.141], [1.587, 7.965, 12.211], [4.071, 5.924, 12.267], [1.283, 10.31, 12.861], [5.116, 1.958, 12.901], [3.914, 8.225, 12.952], [2.557, 4.001, 12.994], [6.436, 6.138, 13.007], [6.202, 8.464, 13.724], [3.586, 10.508, 13.733], [0.966, 2.134, 13.753], [4.9, 4.226, 13.798], [2.29, 6.328, 13.858], [3.33, 2.335, 14.597], [4.635, 6.543, 14.632], [5.921, 0.274, 14.547], [0.741, 4.439, 14.618], [2.053, 8.634, 14.586], [5.661, 2.553, 15.434], [0.476, 6.763, 15.459], [1.775, 0.469, 15.398], [3.079, 4.643, 15.456], [4.378, 8.847, 15.424], [5.413, 4.874, 16.277], [0.228, 9.063, 16.251], [1.528, 2.772, 16.258], [2.822, 6.966, 16.282], [4.115, 0.687, 16.251], [3.849, 2.965, 17.1], [5.14, 7.16, 17.108], [6.436, 0.877, 17.079], [1.253, 5.07, 17.099], [2.553, 9.246, 17.083], [6.19, 3.2, 17.883], [1.007, 7.384, 17.902], [2.297, 1.094, 17.882], [3.597, 5.281, 17.908], [4.893, 9.463, 17.898], [4.618, 1.288, 18.721], [5.913, 5.484, 18.728], [0.733, 9.658, 18.717], [2.032, 3.385, 18.717], [3.331, 7.565, 18.737], [0.47, 1.521, 19.534], [1.772, 5.701, 19.566], [3.071, 9.866, 19.554], [4.378, 3.597, 19.553], [5.674, 7.786, 19.578], [0.221, 3.83, 20.376], [1.518, 7.985, 20.397], [2.812, 1.716, 20.369], [4.104, 5.898, 20.416], [5.39, 10.079, 20.398]]}}], "notes_on_the_results": {"notes": ["at electron barriers under 0.37 eV the Fermi level is inside r²SCAN's own conduction band, whose electrons may hold the barrier up"]}, "run_times": ["structure search with the learned potential PET-MAD (202 atoms): 877 s on 16 vCPUs (Intel Xeon).", "r²SCAN relaxation in our DFT code (202 atoms): 969 s on 16 vCPUs (Intel Xeon).", "r²SCAN single point in our DFT code (202 atoms): 1,363 s on 60 vCPUs (AMD EPYC)."]}